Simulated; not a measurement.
{"formula": "Cr4RuRh", "space_group": "F-43m", "property": "Mössbauer parameters", "of": {"nucleus": "99Ru"}, "method": {"name": "r²SCAN", "program": "dft", "known_error": "In our tests its isomer shifts missed 11 measured ones by 0.06 mm/s on average, of a range of 1.9."}, "notes": ["The parameters are for atoms at rest. Velocities are for the γ ray of 89.4 keV. The coupling is eQVzz, for the excited level's tabulated quadrupole moment Q of +231 mb (Stone, IAEA, INDC(NDS)-0833, 2021).", "The hyperfine field rests on the calculated magnetic order, leaves out its orbital and dipolar parts, which can be as large, and isn't given as a value. In our tests on two oxides, with parallel spins, it was 0.9 and 2.9 times the measured one.", "The isomer shift is against Ru metal, from the density at the nucleus by a straight line that is fitted to the measured shifts of 11 sites. Four of those are complex ions, which we calculated in salts of our own choice. We haven't compared this nucleus's calculated couplings with measured ones.", "The gradients are those of the magnetic state, whose order, uneven filling of the orbitals or slight distortion can give a site a gradient or an asymmetry that the structure's symmetry forbids.", "The remaining notes are on the crystal's structure and ground state.", "r²SCAN puts the magnetic metals Cr, Fe and Co too low in energy beside many of their compounds, so one that has been made can seem unstable, most of all where that element is among its competing phases."], "caution": "The crystal's structure or ground state is in some doubt; see the notes after the results.", "structure": {"cell": {"a": 6.626}, "sites": [["Cr", "16e", 0.6253, 0.6253, 0.6253], ["Ru", "4a", 0, 0, 0], ["Rh", "4c", 0.25, 0.25, 0.25]], "relaxed_in": "r²SCAN", "starting_structure": "a calculated one from the Alexandria database"}, "values": {"sites": {"Ru": {"isomer_shift_mm_per_s": -0.09, "quadrupole_coupling_mm_per_s": 0.0, "Vzz_1e21_V_per_m2": -0.011, "asymmetry": 0, "Vzz_axis": "along ⟨100⟩", "contact_hyperfine_field_T": null}}}, "ground_state": {"method": "r²SCAN", "program": "dft", "energy_above_hull_meV_per_atom": 224, "magnetic_order": "antiferromagnetic", "kind_of_order_is_decided_in_this_method": false}, "notes_on_the_results": {"notes": ["At Ru the calculation gives a contact hyperfine field of zero.", "By Löwdin's projections, Ru's d orbitals hold 7.27 electrons, and dxy + dx²−y² − (dxz + dyz)/2 − dz² is 0.00, with z along the axis of Vzz. These counts move charge from anions to cations, so they compare only between sites with like neighbours, and to about 0.03 electron. A positive imbalance makes Vzz more positive, but uneven p orbitals, which aren't counted, often outweigh it.", "The structure's symmetry would allow no gradient at Ru, but the magnetic order, or a distortion too slight to be shown, breaks that symmetry.", "The remaining notes are on the crystal's structure and ground state.", "The magnetic order is undecided, since the lowest states are too close to rank with confidence. DFT often gives a metal weak moments that the real one lacks, so this one's may not be real."]}, "run_times": {"this_property": ["r²SCAN single point with electric field gradients, 2 runs (6 atoms, spin-polarised): 1.9 min (14×14×14 k-mesh) and 4.0 min (5,488 k-points) on 16 vCPUs (Intel Xeon).", "r²SCAN single point (6 atoms, 11×11×11 k-mesh, spin-polarised): 45 s on 16 vCPUs (AMD EPYC).", "Together these used 1.8 vCPU-hours."]}}